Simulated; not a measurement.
{"formula": "Ag3SnBr2F6", "space_group": "C2/m", "property": "relaxed structure and formation energy", "method": {"name": "r²SCAN", "program": "dft", "known_error": "On oxides and halides in our tests, it missed measured formation enthalpies by 0.07 eV per atom and volumes by 1% on average. Its competing phases and elements may have used any of our builds. Put on one zero, their energies agreed within 0.13 meV per atom in nine of ten, but about one magnetic run in fifty ended in another state."}, "notes": ["A learned potential took the relaxation's first steps, and DFT finished it. No distortion of lower symmetry was looked for, except any that an order of spins or orbitals brings, so the crystal may be unstable against one.", "The values with spin–orbit coupling rest on a further run, with no atom moved and the spins started along c. All the others leave it out.", "The hull is built from a list of measured and predicted phases of these elements, in the same method. Most of those were relaxed by a learned potential and then loosely by DFT, which in a few left the potential's cell as it was.", "In our tests the cohesive energies of 22 transition metals missed by 0.4 eV per atom on average, and a compound carries its elements' errors in proportion.", "The states at the Fermi level are averaged over about 0.1 eV.", "A label such as Ag1 counts that element's sites, in the structure's order.", "Our list of phases has no other structure of this formula, so none was compared.", "Without a U, r²SCAN can turn an insulating oxide or halide with moments into a metal.", "r²SCAN can give a metal moments that are too large, or that the real one lacks, and can choose the wrong order."], "caution": "Some of these results are doubtful; see the notes after them.", "values": {"formation_energy_eV_per_atom": -1.628, "energy_above_hull_meV_per_atom": 4, "cohesive_energy_eV_per_atom": 3.28, "band_gap_eV": 0.0, "states_at_fermi_level_per_eV_per_atom": 0.39, "unenhanced_sommerfeld_coefficient_mJ_per_K2_per_mol_of_atoms": 0.92, "density_g_per_cm3": 5.53, "volume_Å3_per_atom": 17.92, "magnetic_order": "ferromagnetic", "kind_of_order_is_decided_in_this_method": false, "net_moment_μB_per_formula_unit": 0.83, "formation_energy_with_spin_orbit_eV_per_atom": -1.625, "band_gap_with_spin_orbit_eV": 0.0, "states_at_fermi_level_with_spin_orbit_per_eV_per_atom": 0.4, "dimensions_of_bonding": 3, "is_polar": false, "nearest_neighbours_Å": {"Sn–F": 1.97, "Ag–F": 2.44, "Ag–Br": 2.58}, "neighbours": {"Ag1": "4 F at 2.44 Å and 2 Br at 2.60 Å [AgF₄Br₂ octahedron, uneven bonds, angles 80 to 100°]", "Ag2": "4 F (2 at 2.55 and 2 at 2.71 Å) and 2 Br at 2.58 Å", "Sn": "6 F (2 at 1.97 and 4 at 1.99 Å) [SnF₆ octahedron, angles 87 to 93°]", "Br": "3 Ag (2 at 2.58 and 1 at 2.60 Å)", "F1": "1 Sn at 1.97 Å and 2 Ag at 2.55 Å", "F2": "1 Sn at 1.99 Å and 2 Ag at 2.44 and 2.71 Å"}, "shortest_distances_of_other_pairs_Å": {"Ag–Ag": 3.3, "Ag–Sn": 3.69}, "lowest_mixture_of_other_formulas": [{"formula": "Ag2SnF6", "space_group": "C2/m", "share_of_atoms": 0.75, "formation_energy_eV_per_atom": -2.068, "structure_is_from": "our own calculations"}, {"formula": "Ag2Br3", "space_group": "Cm", "share_of_atoms": 0.208, "formation_energy_eV_per_atom": -0.392, "structure_is_from": "Alexandria"}, {"formula": "Br2", "share_of_atoms": 0.042}], "energy_above_that_mixture_meV_per_atom": 4}, "structure": {"cell": {"a": 13.202, "b": 6.609, "c": 4.932, "beta": 88.42}, "sites": [["Ag", "2a", 0, 0, 0], ["Ag", "4f", 0.25, 0.25, 0.5], ["Sn", "2d", 0, 0.5, 0.5], ["Br", "4i", 0.1884, 0, 0.1377], ["F", "4i", 0.3714, 0, 0.7124], ["F", "8j", 0.0605, 0.2834, 0.723]], "relaxed_in": "r²SCAN", "before_relaxation": {"source": "a calculated one from the Alexandria database", "space_group": "C2/m", "cell": {"a": 13.301, "b": 6.743, "c": 5.15, "beta": 90.22}, "sites": [["Ag", "2a", 0, 0, 0], ["Ag", "4f", 0.25, 0.25, 0.5], ["Sn", "2d", 0, 0.5, 0.5], ["Br", "4i", 0.1897, 0, 0.1501], ["F", "4i", 0.3713, 0, 0.7042], ["F", "8j", 0.0621, 0.284, 0.7192]]}}, "notes_on_the_results": {"notes": ["Through its 2 Br and 4 F, Ag1 shares corners with 8 Ag (Ag–F/Br–Ag 117 to 120°) and 4 Sn. Through its 2 Br and 4 F, Ag2 shares edges with 2 Ag and 2 Sn, and corners with 4 Ag (Ag–F/Br–Ag 117 to 120°). Through its 6 F, Sn shares edges with 4 Ag, and corners with 4 Ag.", "The formation energy is relative to fcc Ag, grey Sn, solid Br₂ and F₂ molecules.", "The relaxed crystal is itself among the listed phases, one from Alexandria.", "The magnetic order is undecided, since the lowest states are too close to rank with confidence.", "Its Fermi level lies about 0.5 eV below a gap of about 2.0 eV, with 1 hole between them for every 12 atoms."]}, "run_times": {"relaxation_and_ground_state": ["The learned potential PET-MAD, first guess at the structure, which DFT may not use (12 atoms): 13 s on 4 vCPUs (AMD EPYC).", "r²SCAN single point, 7 runs (12 atoms): from 12 s (90 k-points, light settings) to 34 s (48 k-points, spin-polarised) on 4 vCPUs (Intel Xeon), summing to 2.4 min.", "r²SCAN single point, 14 runs (spin-polarised): from 7 s (24 atoms, 45 k-points, light settings) to 4.0 min (48 atoms, 120 k-points) on 16 vCPUs, summing to 10 min.", "r²SCAN relaxation (12 atoms, 160 k-points, spin-polarised, 7 steps): 32 s on 16 vCPUs (Intel Xeon).", "r²SCAN single point with band energies, 2 runs (12 atoms, 480 k-points, spin-polarised): 41 s (bands at 5 k-points) and 67 s (bands at 271 k-points) on 16 vCPUs (Intel Xeon).", "r²SCAN single point with density of states (12 atoms, 90 k-points, 720-point k-mesh for the density of states, spin-polarised): 28 s on 16 vCPUs (Intel Xeon).", "r²SCAN+SOC single point with density of states (12 atoms, 90 k-points, 720-point k-mesh for the density of states): 35 s on 16 vCPUs (AMD EPYC).", "Together these used 3.7 vCPU-hours."]}}